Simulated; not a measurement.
{"material": "amorphous SiO₂/largely crystalline HfO₂ with an oxide layer of 75% Ge and 25% Nb", "family": "dipole layers between amorphous silica and largely crystalline hafnia", "design": {"dopant": "Nb", "codopant": "Ge", "share": 75}, "added_cations_1e14_per_cm2": {"Ge": 5.44, "Nb": 1.81}, "method": "Learned potentials made this structure. NEP89 quenched the two films, and PET-MAD relaxed them, and then, with every mass set to 25 u, melted the middle of the stack at 5000 K, held it at 3200 K for 4.5 ps, cooled it to 1400 K in 9 ps and then to 100 K, and relaxed it. r²SCAN at 500 eV (PAW, Γ point, dipole correction) then relaxed it for up to 12 steps, towards 0.12 eV/Å. Atoms tagged 0 stayed where the potentials put them, and those tagged 2 moved as one body. The undoped stacks' and crystalline oxides' values were calculated beforehand in the DFT code, with the same PAW files. A threshold shift is the vacuum step of a blank, which is the same stack with a layer of HfO₂, less this stack's.", "check_against_measurements": "This method missed its check: for six elements, differences between mean shifts were 0.32 V off, where 0.25 was allowed and predicting no change gives 0.44. That supports a large change's direction, and not its size. The other quantities are unchecked. No measured shift was compared for Ge. No measured shift was compared for Nb.", "limits": "There is no silicon channel, gate metal or fixed charge, and the layer was put at the interface by hand. The potentials have no explicit long-range electrostatics. PET-MAD's energies favour large dipoles more than r²SCAN's do, so it probably exaggerates differences between layers. The slab's free faces can set its gap. The melt's height is fixed by an assumed volume for each oxide, which the added thickness mostly repeats.", "note": "This is one small glass. Its step scatters from glass to glass by 0.6 to 1.2 V, depending on the layer, so only the mean of many is a prediction. A state's shares are as the DFT code divides it among the atoms, and another division would give other shares.", "zero_of_the_shifts": "The blank only adds HfO₂ to HfO₂, which should shift nothing, yet its vacuum step lies 0.26 ± 0.05 V from that of the stack with no layer, for an unknown cause. So the zero of these shifts is unsure by about that much, and those from the blank were mostly more negative than the measured ones. This layer's mean shift is negative from the blank and positive from the stack with no layer, so the calculation doesn't show which way it moves a threshold.", "threshold_shift_of_all_cells_V": {"mean": -0.084, "standard_error": 0.078, "cells": 128, "mean_from_the_stack_with_no_layer": 0.18}, "r2SCAN": {"vacuum_step_hafnia_less_silica_eV": -1.85, "slab_gap_eV": 4.039, "highest_filled_state_shares": {"O": 0.96, "Si": 0.04, "Hf": 0.0, "Ge": 0.0, "Nb": 0.0}, "lowest_empty_state_shares": {"O": 0.34, "Si": 0.0, "Hf": 0.11, "Ge": 0.02, "Nb": 0.53}, "threshold_shift_V": 0.306, "largest_force_left_eV_per_angstrom": 0.116, "dopants": {"Ge": {"effective_coordination_number": 4.12, "oxygen_bond_angstrom": 1.765, "share_of_its_oxygens_on_Si": 0.59, "share_of_its_oxygens_on_Hf": 0.27}, "Nb": {"effective_coordination_number": 4.18, "oxygen_bond_angstrom": 1.897, "share_of_its_oxygens_on_Si": 0.1, "share_of_its_oxygens_on_Hf": 0.8}}, "Si_O_Si_bridges": 41, "oxygens_on_one_Si": 14, "O_O_bonds": 0}, "structure_from_the_learned_potentials": {"cell_angstrom": [10.5, 10.5, 29.0], "elements": "O Si Si Si O O O Si O O O O O O O Si O O Si Si O O Si O O Si O O Si O Si O Si O Si O O O Si O O O O O Si Si O O O Si O O O O Si O O Si O O O O O Si O Si O Si Si Si O O O O O Hf O Hf O O Hf Hf Hf Hf Hf O O O Hf O O O O Hf O Hf O O O O O O O O O O O O O Hf O Hf Hf O Hf Hf O O O O Hf Hf O O O Hf O O Hf O Hf Hf Hf O O O Hf O O O O Hf O O O O O Ge Ge O Ge Ge Ge Nb O O O O O Nb O O O O O O O O Ge", "tags": "1110101001101010110001001000111010000111111011110110101010000101001110101111211111112121212222212212122212221221222111112111222111222211221221211111111111111111111111111", "positions_angstrom": [[9.842, 6.819, 13.429], [7.082, 9.751, 10.159], [2.569, 7.176, 11.426], [6.634, 8.382, 7.315], [4.688, 1.038, 13.599], [3.826, 2.789, 8.629], [8.656, 9.61, 10.517], [9.465, 2.589, 8.082], [0.504, 2.255, 7.618], [2.351, 5.588, 11.622], [1.354, 7.682, 10.412], [0.215, 10.23, 7.576], [6.166, 8.895, 11.212], [9.564, 5.928, 5.895], [3.106, 10.14, 11.552], [0.152, 10.073, 5.94], [8.523, 1.433, 12.034], [6.831, 0.87, 10.129], [8.408, 1.641, 5.646], [4.251, 2.934, 7.09], [5.741, 6.997, 7.316], [5.15, 2.387, 16.114], [5.97, 5.375, 7.237], [7.142, 5.053, 6.174], [6.435, 6.272, 10.631], [5.689, 0.572, 5.908], [8.088, 7.968, 6.771], [10.138, 7.206, 8.205], [1.618, 0.38, 11.393], [2.567, 7.661, 12.977], [6.184, 4.71, 10.239], [8.391, 1.663, 7.28], [3.725, 3.105, 10.207], [6.766, 9.087, 8.757], [2.854, 0.858, 5.953], [1.548, 0.157, 5.281], [4.211, 0.313, 5.238], [1.288, 0.748, 9.826], [0.151, 6.788, 9.682], [0.758, 5.279, 9.547], [7.078, 3.46, 10.803], [8.716, 5.644, 16.542], [9.447, 6.664, 10.793], [4.683, 4.481, 6.79], [8.822, 7.887, 14.14], [5.494, 7.42, 11.307], [5.37, 6.81, 12.819], [9.137, 2.31, 9.643], [3.076, 2.492, 6.028], [7.863, 2.041, 10.646], [2.139, 3.317, 10.52], [6.43, 4.784, 8.673], [3.995, 7.474, 10.711], [9.149, 4.119, 7.686], [9.438, 5.805, 12.19], [2.651, 0.53, 7.563], [4.626, 4.407, 10.543], [9.586, 7.378, 6.672], [9.504, 0.503, 5.247], [8.792, 3.213, 5.247], [6.974, 1.133, 5.057], [2.128, 1.56, 12.461], [6.045, 9.573, 6.402], [3.697, 1.023, 12.312], [5.433, 1.809, 6.944], [8.686, 4.574, 6.192], [0.377, 10.131, 12.087], [8.931, 2.086, 15.491], [1.283, 4.608, 10.935], [1.196, 0.878, 8.197], [9.209, 0.664, 14.761], [10.424, 8.464, 5.775], [1.158, 5.852, 16.439], [3.16, 2.743, 18.311], [1.422, 10.492, 20.227], [8.324, 6.906, 18.134], [10.169, 1.374, 22.128], [3.272, 4.161, 19.767], [4.903, 8.406, 20.331], [8.48, 2.829, 20.256], [4.827, 1.584, 17.911], [10.162, 4.452, 19.895], [10.145, 9.507, 19.739], [6.752, 9.058, 19.739], [6.669, 5.153, 23.516], [6.403, 7.524, 18.264], [4.92, 9.105, 23.881], [4.865, 2.762, 20.302], [4.92, 7.737, 22.411], [5.026, 5.324, 19.626], [3.165, 3.902, 21.931], [6.669, 6.621, 22.122], [10.172, 3.902, 21.934], [10.168, 5.151, 23.519], [3.167, 1.373, 22.125], [8.082, 1.33, 18.922], [4.916, 3.856, 23.881], [1.422, 9.102, 23.882], [10.484, 4.555, 11.955], [10.168, 6.621, 22.126], [3.263, 0.224, 18.616], [1.421, 3.855, 23.893], [1.418, 1.044, 23.943], [8.419, 1.048, 23.942], [4.806, 8.987, 14.039], [8.415, 6.3, 23.94], [6.676, 3.9, 21.933], [4.92, 1.046, 23.935], [6.597, 2.7, 18.361], [4.919, 2.487, 22.41], [6.676, 9.15, 21.927], [1.481, 1.512, 18.826], [1.418, 7.736, 22.408], [1.418, 6.298, 23.94], [8.42, 7.738, 22.408], [1.636, 6.736, 18.411], [6.2, 0.229, 18.775], [10.208, 6.15, 18.541], [7.677, 3.042, 15.172], [1.458, 7.908, 20.239], [10.169, 10.398, 23.514], [3.045, 9.168, 19.896], [5.734, 4.612, 14.28], [8.134, 5.274, 19.433], [3.171, 6.622, 22.126], [6.671, 10.402, 23.512], [10.171, 9.151, 21.927], [8.305, 10.385, 20.293], [6.541, 4.066, 19.829], [8.535, 7.891, 20.071], [1.418, 2.489, 22.417], [8.421, 2.491, 22.415], [3.168, 10.398, 23.512], [8.424, 3.856, 23.892], [8.524, 1.289, 16.914], [1.527, 5.324, 19.985], [3.168, 5.151, 23.517], [6.672, 1.373, 22.123], [9.346, 8.554, 15.52], [4.921, 6.298, 23.943], [8.422, 9.105, 23.884], [4.788, 6.42, 17.523], [3.168, 9.15, 21.926], [4.215, 0.044, 16.394], [0.923, 8.831, 17.962], [4.344, 1.938, 11.14], [10.083, 0.835, 18.841], [9.156, 10.269, 12.075], [6.656, 5.902, 13.599], [0.013, 3.506, 18.16], [5.193, 10.431, 14.911], [6.168, 3.735, 15.733], [8.48, 10.024, 16.104], [10.29, 4.699, 16.639], [1.366, 2.85, 20.317], [7.452, 7.102, 14.579], [10.172, 3.153, 15.501], [8.433, 9.092, 13.13], [8.501, 9.2, 17.828], [2.34, 9.707, 16.882], [1.441, 0.774, 16.82], [3.329, 8.056, 18.101], [6.046, 4.961, 16.993], [4.19, 6.811, 15.653], [3.134, 5.434, 18.073], [6.779, 10.166, 15.582], [7.965, 5.256, 12.601], [2.299, 8.805, 15.29], [3.548, 7.849, 14.399]]}, "structure_after_r2SCAN": {"cell_angstrom": [10.5, 10.5, 29.0], "elements": "O Si Si Si O O O Si O O O O O O O Si O O Si Si O O Si O O Si O O Si O Si O Si O Si O O O Si O O O O O Si Si O O O Si O O O O Si O O Si O O O O O Si O Si O Si Si Si O O O O O Hf O Hf O O Hf Hf Hf Hf Hf O O O Hf O O O O Hf O Hf O O O O O O O O O O O O O Hf O Hf Hf O Hf Hf O O O O Hf Hf O O O Hf O O Hf O Hf Hf Hf O O O Hf O O O O Hf O O O O O Ge Ge O Ge Ge Ge Nb O O O O O Nb O O O O O O O O Ge", "tags": "1110101001101010110001001000111010000111111011110110101010000101001110101111211111112121212222212212122212221221222111112111222111222211221221211111111111111111111111111", "positions_angstrom": [[9.782, 7.0, 13.465], [7.067, 9.835, 10.12], [2.556, 7.306, 11.389], [6.634, 8.382, 7.315], [4.636, 1.266, 13.586], [3.826, 2.789, 8.629], [8.643, 9.703, 10.485], [9.465, 2.589, 8.082], [0.504, 2.255, 7.618], [2.353, 5.725, 11.657], [1.338, 7.786, 10.38], [0.215, 10.23, 7.576], [6.143, 9.01, 11.182], [9.564, 5.928, 5.895], [3.098, 10.272, 11.572], [0.152, 10.073, 5.94], [8.476, 1.532, 12.018], [6.809, 0.954, 10.088], [8.408, 1.641, 5.646], [4.251, 2.934, 7.09], [5.741, 6.997, 7.316], [5.088, 2.682, 16.059], [5.97, 5.375, 7.237], [7.142, 5.053, 6.174], [6.394, 6.365, 10.597], [5.689, 0.572, 5.908], [8.088, 7.968, 6.771], [10.138, 7.206, 8.205], [1.598, 0.477, 11.4], [2.533, 7.87, 12.912], [6.16, 4.79, 10.233], [8.391, 1.663, 7.28], [3.699, 3.203, 10.181], [6.766, 9.087, 8.757], [2.854, 0.858, 5.953], [1.548, 0.157, 5.281], [4.211, 0.313, 5.238], [1.278, 0.804, 9.826], [0.134, 6.871, 9.696], [0.733, 5.363, 9.607], [7.053, 3.552, 10.826], [8.635, 5.943, 16.48], [9.435, 6.8, 10.815], [4.683, 4.481, 6.79], [8.75, 8.084, 14.14], [5.462, 7.542, 11.242], [5.319, 6.999, 12.77], [9.116, 2.362, 9.644], [3.076, 2.492, 6.028], [7.824, 2.131, 10.629], [2.13, 3.445, 10.537], [6.43, 4.784, 8.673], [3.966, 7.59, 10.639], [9.149, 4.119, 7.686], [9.417, 5.97, 12.223], [2.651, 0.53, 7.563], [4.59, 4.515, 10.496], [9.586, 7.378, 6.672], [9.504, 0.503, 5.247], [8.792, 3.213, 5.247], [6.974, 1.133, 5.057], [2.075, 1.686, 12.447], [6.045, 9.573, 6.402], [3.651, 1.177, 12.303], [5.433, 1.809, 6.944], [8.686, 4.574, 6.192], [0.351, 10.228, 12.081], [8.896, 2.384, 15.434], [1.279, 4.729, 10.997], [1.196, 0.878, 8.197], [9.208, 0.939, 14.742], [10.424, 8.464, 5.775], [1.082, 6.233, 16.352], [3.095, 3.119, 18.218], [1.367, 10.877, 20.137], [8.292, 7.294, 18.018], [10.112, 1.805, 22.028], [3.195, 4.545, 19.659], [4.846, 8.789, 20.231], [8.418, 3.232, 20.168], [4.766, 1.942, 17.865], [10.095, 4.858, 19.795], [10.092, 9.889, 19.652], [6.701, 9.428, 19.639], [6.612, 5.584, 23.417], [6.363, 7.875, 18.176], [4.863, 9.536, 23.781], [4.81, 3.149, 20.199], [4.863, 8.168, 22.311], [4.964, 5.703, 19.526], [3.107, 4.333, 21.831], [6.611, 7.052, 22.022], [10.115, 4.333, 21.834], [10.111, 5.582, 23.42], [3.11, 1.804, 22.026], [8.029, 1.713, 18.849], [4.859, 4.286, 23.781], [1.364, 9.532, 23.783], [10.484, 4.729, 12.032], [10.111, 7.052, 22.026], [3.211, 0.608, 18.544], [1.364, 4.286, 23.793], [1.361, 1.475, 23.843], [8.361, 1.479, 23.842], [4.797, 9.22, 13.997], [8.358, 6.73, 23.84], [6.619, 4.331, 21.834], [4.863, 1.477, 23.835], [6.542, 3.076, 18.272], [4.862, 2.918, 22.31], [6.619, 9.581, 21.828], [1.423, 1.882, 18.74], [1.361, 8.167, 22.308], [1.36, 6.729, 23.84], [8.362, 8.169, 22.309], [1.573, 7.111, 18.303], [6.15, 0.6, 18.699], [10.148, 6.533, 18.441], [7.632, 3.332, 15.109], [1.4, 8.3, 20.148], [10.112, 10.829, 23.414], [2.986, 9.546, 19.793], [5.657, 4.83, 14.213], [8.074, 5.676, 19.347], [3.113, 7.053, 22.026], [6.614, 10.832, 23.413], [10.114, 9.582, 21.827], [8.248, 10.763, 20.201], [6.491, 4.462, 19.72], [8.485, 8.274, 19.989], [1.361, 2.92, 22.317], [8.364, 2.922, 22.315], [3.111, 10.829, 23.412], [8.367, 4.287, 23.792], [8.444, 1.614, 16.852], [1.463, 5.72, 19.882], [3.11, 5.581, 23.418], [6.615, 1.803, 22.023], [9.239, 8.77, 15.529], [4.863, 6.729, 23.843], [8.365, 9.536, 23.784], [4.744, 6.766, 17.443], [3.111, 9.581, 21.826], [4.199, 0.325, 16.353], [0.882, 9.214, 17.881], [4.322, 2.061, 11.132], [10.025, 1.213, 18.76], [9.133, 10.391, 12.027], [6.605, 6.108, 13.555], [-0.072, 3.881, 18.077], [5.169, 10.668, 14.871], [6.119, 4.014, 15.686], [8.447, 10.326, 16.044], [10.234, 5.046, 16.538], [1.314, 3.249, 20.217], [7.365, 7.319, 14.548], [10.12, 3.473, 15.433], [8.387, 9.287, 13.131], [8.467, 9.55, 17.777], [2.308, 10.069, 16.775], [1.416, 1.138, 16.73], [3.276, 8.43, 17.997], [5.972, 5.286, 16.906], [4.103, 7.094, 15.585], [3.075, 5.805, 17.982], [6.754, 10.428, 15.528], [7.931, 5.43, 12.603], [2.271, 9.151, 15.186], [3.495, 8.126, 14.327]]}, "run_times": ["melt and quench of 2 cells with the learned potential PET-MAD, 64 runs (169 atoms): 3,325 to 6,371 s each on 4 vCPUs (AMD EPYC, Intel Xeon).", "r²SCAN relaxation, 128 runs (169 atoms): 109 to 1,990 s each on 16 vCPUs (AMD EPYC, Intel Xeon).", "HSE06 single point, 4 runs (169 atoms): 419 to 728 s each on 16 vCPUs (AMD EPYC, Intel Xeon)."]}